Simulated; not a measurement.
{"formula": "NaBa4Pu3O12", "space_group": "C2/m", "property": "relaxed structure and formation energy", "method": {"name": "r²SCAN", "program": "dft", "known_error": "On compounds of Pa to Cm in our tests, with or without rVV10, it missed over 50 measured formation enthalpies by 0.07 to 0.08 eV per atom and 147 volumes by 2.2% on average."}, "notes": ["A learned potential took the relaxation's first steps, and DFT finished it. No distortion of lower symmetry was looked for, except any that an order of spins or orbitals brings, so the crystal may be unstable against one.", "The values with spin–orbit coupling rest on a further run, with no atom moved and the spins started along c. All the others leave it out. With Pa to Cm we haven't tested the coupling's effect on the formation energy against measurement, and it can differ much between functionals and between programs.", "The hull is built from a list of measured and predicted phases of these elements, in the same method. Most of those were relaxed by a learned potential and then loosely by DFT, which in a few left the potential's cell as it was.", "In our tests the cohesive energies of Th to Cm missed by up to 1 eV per atom.", "The density takes Pu's mass number as 244.", "A label such as Ba1 counts that element's sites, in the structure's order.", "The formation energy is relative to bcc Na, bcc Ba, distorted δ-Pu (not its usual form, antiferromagnetic in r²SCAN, unlike the real metal) and O₂ molecules.", "A partly filled 5f shell has several states in r²SCAN, and a calculation can end in one that is up to 0.1 eV per atom above the lowest, with another gap and another ranking of the magnetic orders. An order of the 5f electrons can distort a crystal far more here than it really does: in our tests it strained a cubic one by 3.5%.", "The moments on plutonium are the spins alone, without the orbital moment, which opposes the spin and is usually as large or larger. The real moments on plutonium, and their order, may be quite different, or they may vanish.", "Plutonium has no stable isotope, so this crystal is radioactive.", "Its gap is called direct or indirect in the zone of the magnetic cell, which is twice as large as the crystal's primitive cell and folds its bands. r²SCAN puts the filled 5f levels of plutonium too high and the empty ones too low, so the real gap may be much wider than r²SCAN's, as it was by 1.5 to 2 eV in our tests of three dioxides.", "r²SCAN can choose the wrong magnetic order, or give one to a crystal that really has none."], "caution": "Some of these results are doubtful; see the notes after them.", "values": {"formation_energy_eV_per_atom": -3.093, "energy_above_hull_meV_per_atom": 0, "cohesive_energy_eV_per_atom": 5.74, "band_gap_eV": 0.99, "gap_is_direct": true, "least_direct_gap_eV": 0.99, "density_g_per_cm3": 7.57, "volume_Å3_per_atom": 16.42, "magnetic_order": "antiferromagnetic", "kind_of_order_is_decided_in_this_method": false, "net_moment_μB_per_formula_unit": 0.0, "formation_energy_with_spin_orbit_eV_per_atom": -3.143, "band_gap_with_spin_orbit_eV": 0.96, "dimensions_of_bonding": 3, "is_polar": false, "nearest_neighbours_Å": {"Pu–O": 1.98, "Na–O": 2.39, "Ba–O": 2.65}, "neighbours": {"Na": "6 O (2 at 2.39 and 4 at 2.40 Å) [NaO₆ octahedron]", "Ba1": "10 O (4 at 2.87, 4 at 2.91 and 2 at 3.42 Å) [2 more O at 3.54 Å]", "Ba2": "12 O (4 at 2.65 to 2.74 and 8 at 3.29 to 3.32 Å) [distorted BaO₁₂ cuboctahedron]", "Ba3": "12 O at 2.83 to 3.29 Å", "Pu1 and Pu2": "6 O at 1.98 to 2.21 Å [PuO₆ octahedron, uneven bonds]", "O1": "2 Pu at 2.20 Å (157° apart) and 3 Ba (1 at 2.65 and 2 at 3.11 Å)", "O2": "1 Pu at 1.98 Å, 1 Na at 2.39 Å and 4 Ba (1 at 2.74, 2 at 3.12 and 1 at 3.42 Å)", "O3": "1 Pu at 2.00 Å, 1 Na at 2.40 Å and 4 Ba at 2.88 to 3.29 Å", "O4": "2 Pu at 2.20 and 2.21 Å (163° apart) and 4 Ba (2 at 2.83 to 2.87 and 2 at 3.29 to 3.32 Å)"}, "shortest_distances_of_other_pairs_Å": {"Na–Ba": 3.75, "Ba–Pu": 3.75}, "lowest_mixture_of_other_formulas": [{"formula": "BaPuO3", "space_group": "Pnma", "share_of_atoms": 0.5, "formation_energy_eV_per_atom": -3.34, "structure_is_from": "the Materials Project"}, {"formula": "NaBa2PuO6", "space_group": "P2_1/c", "share_of_atoms": 0.5, "formation_energy_eV_per_atom": -2.797, "structure_is_from": "Alexandria"}], "energy_above_that_mixture_meV_per_atom": -25}, "structure": {"cell": {"a": 8.629, "b": 12.386, "c": 7.503, "beta": 125}, "sites": [["Na", "2a", 0, 0, 0], ["Ba", "2c", 0, 0, 0.5], ["Ba", "2d", 0, 0.5, 0.5], ["Ba", "4e", 0.25, 0.25, 0], ["Pu", "2b", 0, 0.5, 0], ["Pu", "4f", 0.25, 0.25, 0.5], ["O", "4h", 0, 0.2858, 0.5], ["O", "4i", 0.302, 0, 0.0556], ["O", "8j", 0.1045, 0.1381, 0.2703], ["O", "8j", 0.1614, 0.373, 0.2476]], "relaxed_in": "r²SCAN", "before_relaxation": {"source": "a calculated one from the Alexandria database", "space_group": "Im-3m", "cell": {"a": 8.751}, "sites": [["Na", "2a", 0, 0, 0], ["Ba", "8c", 0.25, 0.25, 0.25], ["Pu", "6b", 0, 0.5, 0.5], ["O", "12d", 0.25, 0, 0.5], ["O", "12e", 0.2706, 0, 0]]}}, "notes_on_the_results": {"notes": ["The crystal's relaxation began in space group Im-3m with 20 atoms in the primitive cell, and didn't keep that symmetry.", "Through its 6 O, Na shares faces with 8 Ba, and corners with 6 Pu. Through its 10 O, Ba1 shares faces with 2 Na, 6 Ba and 2 Pu, edges with 4 Pu, and corners with 10 Ba. Through its 12 O, Ba2 shares faces with 2 Na, 6 Ba and 6 Pu, and corners with 10 Ba. Through its 12 O, Ba3 shares faces with 2 Na, 6 Ba and 6 Pu, and corners with 12 Ba. Through its 6 O, Pu1 shares faces with 8 Ba, and corners with 2 Na and 4 Pu (Pu–O–Pu 163°). Through its 6 O, Pu2 shares faces with 6 Ba, edges with 2 Ba, and corners with 2 Na and 4 Pu (Pu–O–Pu 157 to 163°).", "Another structure of this formula, one from Alexandria in space group Im-3m, lies 16 meV per atom above the crystal.", "The magnetic order is undecided, since the lowest states are too close to rank with confidence.", "The gap depends on the order: in r²SCAN and on the same k-points, another state, with a net moment of 3.0 μB per formula unit, has a gap that is 0.09 eV narrower.", "The starting structure's symmetry leaves electrons in a partly filled degenerate level, so strains that split it were tried too, and led to this state.", "Spin–orbit coupling, which the search of orders leaves out, splits an f shell's levels by itself, so the real crystal may gain nothing by distorting."]}, "run_times": {"relaxation_and_ground_state": ["The learned potential PET-OMat, first guess at the structure, which DFT may not use (20 atoms): 7 s on 4 vCPUs (AMD EPYC).", "r²SCAN single point, 11 runs (20 atoms): from 23 s (5×5×5 k-mesh, light settings) to 96 s (4×4×4 k-mesh, spin-polarised, light settings) on 4 vCPUs (Intel Xeon), summing to 11 min.", "r²SCAN single point, 33 runs (spin-polarised): from 19 s (20 atoms, 5×5×5 k-mesh, light settings) to 14 min (40 atoms, 32 k-points, light settings) on 16 vCPUs, summing to 60 min.", "r²SCAN relaxation, 6 runs (spin-polarised): from 62 s (20 atoms, 5×5×5 k-mesh, 5 steps) to 12 min (20 atoms, 4×4×4 k-mesh, 20 steps) on 16 vCPUs (Intel Xeon), summing to 36 min.", "r²SCAN single point with band energies, 3 runs (40 atoms, spin-polarised): from 78 s (54 k-points, bands at 5 k-points) to 5.1 min (54 k-points, bands at 75 k-points) on 16 vCPUs, summing to 9.4 min.", "r²SCAN+SOC single point with band energies (40 atoms, 16 k-points, bands at 9 k-points): 46 min on 16 vCPUs (Intel Xeon).", "Together these used 41 vCPU-hours."]}}